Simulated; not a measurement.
{"formula": "La3ScS6", "space_group": "Pnnm", "property": "refractive index and optical absorption", "method": {"name": "r²SCAN by independent particles, moved to HSE06's gap, without excitons, local fields, phonons or spin–orbit coupling", "program": "dft", "known_error": "In our tests on 54 crystals with direct gaps over 1.2 eV, it missed the refractive index measured below the gap by 3% on average, while Abbe numbers were about a quarter too high, and absorption near the edge was often only half the measured."}, "notes": ["r²SCAN misplaces the f levels of La, so the transitions from or to them are unreliable.", "The onsets share the error of HSE06's gap. In our tests on 150 semiconductors to which it gave 1 to 4 eV, HSE06 missed the measured gap by 0.3 eV on average, and was up to about 1 eV too narrow in ionic ones."], "caution": "Some of these results are doubtful; see the notes after them.", "structure": {"cell": {"a": 14.071, "b": 16.805, "c": 4.009}, "sites": [["La", "4g", 0.2466, 0.1012, 0], ["La", "4g", 0.3177, 0.8511, 0], ["La", "4g", 0.453, 0.2834, 0], ["Sc", "2a", 0, 0, 0], ["Sc", "2c", 0, 0.5, 0], ["S", "4g", 0.1046, 0.2468, 0], ["S", "4g", 0.1221, 0.894, 0], ["S", "4g", 0.1818, 0.4794, 0], ["S", "4g", 0.1851, 0.7111, 0], ["S", "4g", 0.4118, 0.5741, 0], ["S", "4g", 0.4791, 0.1008, 0]], "relaxed_in": "r²SCAN", "starting_structure": "a guess, made by putting other elements into another crystal's structure, and relaxing or resizing it with learned potentials"}, "values": {"refractive_index_at_long_wavelengths": 2.62, "electronic_permittivity": 6.89, "refractive_index_at_589_nm": 2.86, "refractive_index_at_589_nm_by_polarisation": {"along a": 2.84, "along b": 2.88, "along c": 2.85}, "birefringence_at_long_wavelengths": 0.022, "birefringence_at_589_nm": 0.045, "abbe_number": null, "onset_of_direct_absorption_at_1_per_μm_eV": 2.11, "onset_above_band_gap_eV": 0.79, "onset_of_direct_absorption_at_10_per_μm_eV": 3.21, "direct_absorption_at_589_nm_per_μm": 0.99, "efficiency_of_an_ideal_solar_cell_0.5_μm_thick_by_direct_absorption_percent": 13.3}, "ground_state": {"method": "r²SCAN", "program": "dft", "energy_above_hull_meV_per_atom": 2, "magnetic_order": "none"}, "notes_on_the_results": {"notes": ["Every transition is moved up by 0.42 eV, which makes the least direct gap 1.32 eV, as in HSE06. That is also its band gap.", "The transition across r²SCAN's least direct gap, at Γ, is forbidden or nearly so: its Kane energy 2|p|²/m is under 0.01 eV. The first transition at that point whose mean Kane energy is 1 eV or more lies 1.78 eV higher.", "Direct absorption that is under 1 per μm, but can still matter in a thick piece, begins at the least direct gap of 1.32 eV.", "Some polarisation reaches 1 per μm at 2.06 eV, and at 2.43 eV all of them do, a spread of 0.37 eV. By axis, it is first reached at 2.09 eV along a, 2.06 eV along b and 2.43 eV along c. In between, the strongest absorption falls back to 1.7 per μm, at 2.26 eV.", "Up to 8 eV, the mean ε₂, smoothed by 0.1 eV, has a peak of 9.4 at 6.1 eV.", "Light of 589 nm lies above the direct gap, so the index there is the real part of a complex one, which we haven't tested and which can change fast with the wavelength. The mean index rises by 0.1695 from 656 to 486 nm, for an Abbe number of 11.0, which doesn't count, since the crystal absorbs at or near those wavelengths.", "Sunlight (AM1.5G) offers 35.5 mA/cm² above the band gap of 1.32 eV, of which a film 500 nm thick on a mirror, with no reflection at its front, absorbs 14.5. With only the radiative loss of a perfect absorber with that gap, a film's efficiency would be 13.3%.", "The remaining notes are on the crystal's structure and ground state.", "Learned potentials relaxed some other structures of this formula and put them higher, and DFT didn't calculate them, so one may still be lower.", "At its size, the gap in r²SCAN is typically 20 to 40% too narrow, by our tests, and can be under half the real one."]}, "run_times": {"this_property": ["HSE06 single point with band energies (40 atoms, 6 k-points, bands at 3 k-points): 41 s on 32 vCPUs (AMD EPYC).", "r²SCAN single point with independent-particle optics (40 atoms, 40 k-points, 20-point k-mesh for the optics, 498 bands, k·p interpolation between the k-points): 2.3 min on 16 vCPUs (AMD EPYC).", "r²SCAN single point with independent-particle optics (40 atoms, 40 k-points, 1 k-point for the optics, 222 empty bands): 63 s on 16 vCPUs (AMD EPYC).", "Together these used 75 vCPU-minutes."]}}